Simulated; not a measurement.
{"material": "amorphous SiO₂/largely crystalline HfO₂ with an oxide layer of 75% Sr and 25% Ho", "family": "dipole layers between amorphous silica and largely crystalline hafnia", "design": {"dopant": "Sr", "codopant": "Ho", "share": 25}, "added_cations_1e14_per_cm2": {"Ho": 1.81, "Sr": 5.44}, "method": "Learned potentials made this structure. NEP89 quenched the two films, and PET-MAD relaxed them, and then, with every mass set to 25 u, melted the middle of the stack at 5000 K, held it at 3200 K for 4.5 ps, cooled it to 1400 K in 9 ps and then to 100 K, and relaxed it. r²SCAN in our DFT code at 500 eV (PAW, Γ point, dipole correction) then relaxed it for up to 12 steps, towards 0.12 eV/Å. Atoms tagged 0 stayed where the potentials put them, and those tagged 2 moved as one body. The undoped stacks' and crystalline oxides' values were calculated beforehand in our DFT code, with the same PAW files. A threshold shift is the vacuum step of a blank, which is the same stack with a layer of HfO₂, less this stack's. The learned potential is poor for open 4f shells, so it melted Y in place of Ho, and only the DFT relaxation tells the two apart. There Ho is trivalent, with its 4f electrons held in the core, so their levels are left out of the gap.", "check_against_measurements": "This method missed its check: for six elements, differences between mean shifts were 0.32 V off, where 0.25 was allowed and predicting no change gives 0.44. That supports a large change's direction, and not its size. The other quantities are unchecked. No measured shift was compared for Ho. Measured with Sr alone, in other stacks: the most negative of five caps of unknown dose (Kirsch et al., Applied Physics Letters, 2008), whose shifts were 0.25 to 0.6 V in size (Sivasubramani et al., VLSI Symposium 2007).", "limits": "There is no silicon channel, gate metal or fixed charge, and the layer was put at the interface by hand. The potentials have no explicit long-range electrostatics. PET-MAD's energies favour large dipoles more than r²SCAN's do, so it probably exaggerates differences between layers. The slab's free faces can set its gap. The melt's height is fixed by an assumed volume for each oxide, which the added thickness mostly repeats.", "note": "This is one small glass. Its step scatters from glass to glass by 0.6 to 1.2 V, depending on the layer, so only the mean of many is a prediction. A state's shares are as our DFT code divides it among the atoms, and another division would give other shares.", "caution": "Some of these results are doubtful; see the notes after them.", "zero_of_the_shifts": "The blank only adds HfO₂ to HfO₂, which should shift nothing, yet its vacuum step lies 0.26 ± 0.05 V from that of the stack with no layer, for an unknown cause. So the zero of these shifts is unsure by about that much, and those from the blank were mostly more negative than the measured ones.", "threshold_shift_of_all_cells_V": {"mean": -0.954, "standard_error": 0.081, "cells": 128, "mean_from_the_stack_with_no_layer": -0.689}, "r2SCAN": {"vacuum_step_hafnia_less_silica_eV": -1.581, "slab_gap_eV": 3.704, "highest_filled_state_shares": {"O": 0.94, "Si": 0.01, "Hf": 0.01, "Sr": 0.01, "Ho": 0.03}, "lowest_empty_state_shares": {"O": 0.4, "Si": 0.0, "Hf": 0.6, "Sr": 0.0, "Ho": 0.0}, "threshold_shift_V": 0.582, "largest_force_left_eV_per_angstrom": 0.101, "dopants": {"Ho": {"effective_coordination_number": 4.79, "oxygen_bond_angstrom": 2.192, "share_of_its_oxygens_on_Si": 0.56, "share_of_its_oxygens_on_Hf": 0.33}, "Sr": {"effective_coordination_number": 5.58, "oxygen_bond_angstrom": 2.571, "share_of_its_oxygens_on_Si": 0.57, "share_of_its_oxygens_on_Hf": 0.43}}, "Si_O_Si_bridges": 43, "oxygens_on_one_Si": 10, "O_O_bonds": 0}, "structure_from_the_learned_potentials": {"cell_angstrom": [10.5, 10.5, 29.0], "elements": "O O Si Si Si Si O Si O O O Si O O O O O O O O Si Si Si Si O O O O O O O Si O O O O O O Si O Si O O O Si Si Si Si O O Si Si Si O O O Si O O O O O O Si Si Si O O O O O O Hf O O O Hf O Hf O O Hf Hf O Hf O O O O Hf O Hf Hf O O O O O O O O O O O O O O O O Hf O O Hf Hf O Hf O O O O Hf Hf Hf O Hf Hf Hf Hf O O O O O O Hf O O O O Hf Hf O O Hf O Sr Sr O O O O O O Sr Ho O Ho O Sr Sr Sr", "tags": "01000011111001110101001001000010001001101101101111101111101100010011000011211122222122212221112211222121211111121222211212121221121122211211212111111111111111111", "positions_angstrom": [[1.488, 1.186, 6.923], [3.78, 1.685, 9.712], [5.208, 3.607, 6.267], [2.001, 6.512, 8.488], [0.108, 1.765, 7.618], [2.524, 10.424, 6.697], [9.548, 3.077, 10.966], [9.129, 9.462, 14.841], [4.344, 3.095, 12.017], [1.877, 3.19, 10.748], [8.039, 10.13, 13.766], [10.142, 4.735, 7.917], [2.964, 9.984, 8.216], [8.757, 7.976, 10.534], [4.313, 9.75, 10.389], [8.67, 7.918, 15.3], [0.076, 7.246, 5.124], [9.239, 7.061, 13.007], [6.92, 10.474, 6.136], [6.786, 6.734, 11.979], [5.449, 0.636, 6.47], [6.545, 5.991, 6.409], [4.754, 1.854, 13.073], [3.738, 6.014, 6.132], [5.057, 3.62, 7.884], [5.904, 9.268, 12.452], [7.717, 6.801, 5.653], [5.443, 2.107, 5.79], [2.614, 6.814, 5.299], [1.752, 9.341, 5.765], [2.147, 7.056, 9.994], [5.653, 4.68, 8.947], [9.348, 0.839, 7.108], [1.266, 7.563, 7.492], [6.282, 8.375, 9.926], [9.539, 5.99, 7.097], [3.376, 6.123, 7.717], [4.224, 7.4, 11.494], [8.457, 4.165, 10.318], [9.103, 8.836, 6.238], [5.218, 8.618, 11.126], [0.301, 1.637, 9.181], [10.342, 3.314, 7.137], [0.522, 1.12, 11.763], [7.048, 10.417, 12.48], [9.23, 7.217, 6.053], [3.564, 3.073, 10.544], [8.838, 6.444, 14.479], [6.82, 4.116, 10.066], [8.918, 4.334, 8.822], [0.466, 2.213, 10.659], [4.172, 0.146, 9.095], [2.553, 7.268, 11.588], [6.362, 1.362, 12.837], [8.924, 5.41, 11.208], [1.958, 8.541, 12.347], [8.319, 6.857, 11.663], [7.96, 9.428, 8.333], [4.281, 4.495, 9.952], [7.732, 10.354, 10.98], [6.523, 4.466, 5.841], [3.907, 4.44, 5.704], [3.986, 0.092, 5.95], [7.737, 9.082, 9.904], [1.427, 7.761, 5.875], [8.323, 10.082, 6.906], [4.799, 2.482, 14.592], [2.337, 5.962, 12.545], [5.176, 6.732, 5.942], [1.083, 5.178, 8.528], [6.45, 5.825, 8.059], [5.37, 0.556, 8.089], [7.525, 1.909, 19.668], [4.054, 2.896, 17.997], [7.468, 4.237, 22.054], [5.712, 2.87, 20.021], [5.77, 9.546, 18.618], [7.092, 5.694, 18.051], [7.468, 8.018, 23.433], [0.473, 6.772, 21.852], [3.968, 4.243, 22.064], [5.719, 5.354, 22.337], [3.966, 8.021, 23.439], [7.665, 8.413, 18.444], [5.718, 0.11, 22.346], [0.468, 4.242, 22.063], [9.218, 1.472, 23.826], [9.326, 2.89, 19.457], [2.217, 1.477, 23.833], [3.968, 2.773, 23.457], [5.718, 1.474, 23.824], [0.597, 6.794, 19.731], [7.36, 6.816, 19.707], [2.165, 0.373, 20.246], [2.218, 9.169, 23.87], [2.218, 3.922, 23.876], [7.356, 0.477, 18.29], [0.763, 5.638, 18.16], [9.214, 3.918, 23.875], [0.471, 9.496, 22.054], [3.96, 1.524, 21.87], [5.729, 8.092, 20.104], [2.216, 6.727, 23.817], [4.179, 7.511, 14.963], [7.466, 1.52, 21.868], [1.362, 3.264, 17.086], [2.298, 5.568, 20.226], [5.712, 5.534, 20.196], [7.134, 3.006, 17.807], [2.316, 4.311, 18.423], [9.185, 0.37, 20.152], [3.956, 6.772, 21.853], [9.123, 9.893, 18.218], [0.47, 8.019, 23.438], [5.72, 9.165, 23.865], [2.218, 0.115, 22.351], [7.468, 9.492, 22.047], [3.783, 0.07, 18.277], [4.521, 8.029, 17.955], [3.966, 9.496, 22.054], [3.867, 9.039, 16.109], [0.468, 2.772, 23.458], [3.917, 1.607, 19.696], [9.219, 6.722, 23.805], [1.897, 9.545, 18.541], [9.218, 5.353, 22.337], [2.218, 5.359, 22.342], [4.048, 6.927, 19.663], [5.609, 0.369, 20.19], [5.721, 3.919, 23.876], [8.886, 10.294, 16.232], [5.768, 9.723, 16.501], [5.716, 6.725, 23.804], [0.47, 1.524, 21.871], [7.468, 2.77, 23.454], [2.343, 8.059, 19.804], [0.127, 9.492, 14.356], [9.217, 9.163, 23.863], [9.208, 6.015, 20.133], [5.674, 4.201, 18.524], [9.22, 0.109, 22.346], [10.473, 8.506, 18.842], [7.466, 6.766, 21.85], [0.421, 1.738, 19.798], [3.778, 0.673, 12.752], [5.05, 5.632, 13.056], [0.682, 4.196, 13.02], [0.448, 0.508, 18.182], [2.053, 8.534, 16.883], [7.464, 5.661, 14.723], [1.617, 2.383, 14.143], [4.015, 5.455, 18.172], [10.142, 5.621, 14.976], [6.415, 7.217, 16.223], [2.822, 2.142, 15.779], [2.905, 0.053, 15.3], [1.745, 0.189, 13.23], [2.138, 2.858, 19.823], [9.404, 4.384, 17.273], [1.459, 7.417, 14.574], [6.781, 1.289, 15.85]]}, "structure_after_r2SCAN": {"cell_angstrom": [10.5, 10.5, 29.0], "elements": "O O Si Si Si Si O Si O O O Si O O O O O O O O Si Si Si Si O O O O O O O Si O O O O O O Si O Si O O O Si Si Si Si O O Si Si Si O O O Si O O O O O O Si Si Si O O O O O O Hf O O O Hf O Hf O O Hf Hf O Hf O O O O Hf O Hf Hf O O O O O O O O O O O O O O O O Hf O O Hf Hf O Hf O O O O Hf Hf Hf O Hf Hf Hf Hf O O O O O O Hf O O O O Hf Hf O O Hf O Sr Sr O O O O O O Sr Ho O Ho O Sr Sr Sr", "tags": "01000011111001110101001001000010001001101101101111101111101100010011000011211122222122212221112211222121211111121222211212121221121122211211212111111111111111111", "positions_angstrom": [[1.488, 1.186, 6.923], [3.764, 1.689, 9.684], [5.208, 3.607, 6.267], [2.001, 6.512, 8.488], [0.108, 1.765, 7.618], [2.524, 10.424, 6.697], [9.526, 3.033, 10.963], [9.048, 9.482, 14.777], [4.296, 3.069, 11.985], [1.847, 3.159, 10.732], [7.972, 10.136, 13.702], [10.142, 4.735, 7.917], [2.964, 9.984, 8.216], [8.652, 7.863, 10.437], [4.303, 9.772, 10.401], [8.586, 7.945, 15.268], [0.076, 7.246, 5.124], [9.027, 7.181, 12.942], [6.92, 10.474, 6.136], [6.631, 6.652, 11.812], [5.449, 0.636, 6.47], [6.545, 5.991, 6.409], [4.669, 1.82, 13.028], [3.738, 6.014, 6.132], [5.057, 3.62, 7.884], [5.878, 9.2, 12.425], [7.717, 6.801, 5.653], [5.443, 2.107, 5.79], [2.614, 6.814, 5.299], [1.752, 9.341, 5.765], [2.086, 7.098, 9.977], [5.653, 4.68, 8.947], [9.348, 0.839, 7.108], [1.266, 7.563, 7.492], [6.202, 8.365, 9.852], [9.539, 5.99, 7.097], [3.376, 6.123, 7.717], [4.138, 7.405, 11.468], [8.434, 4.122, 10.337], [9.103, 8.836, 6.238], [5.172, 8.579, 11.091], [0.288, 1.62, 9.171], [10.342, 3.314, 7.137], [0.465, 1.042, 11.704], [6.98, 10.387, 12.426], [9.23, 7.217, 6.053], [3.532, 3.071, 10.508], [8.698, 6.497, 14.393], [6.81, 4.054, 10.035], [8.949, 4.402, 8.88], [0.446, 2.174, 10.648], [4.172, 0.146, 9.095], [2.477, 7.292, 11.567], [6.276, 1.325, 12.783], [8.835, 5.323, 11.328], [1.877, 8.555, 12.33], [8.181, 6.802, 11.598], [7.96, 9.428, 8.333], [4.271, 4.502, 9.951], [7.683, 10.297, 10.943], [6.523, 4.466, 5.841], [3.907, 4.44, 5.704], [3.986, 0.092, 5.95], [7.677, 9.033, 9.86], [1.427, 7.761, 5.875], [8.323, 10.082, 6.906], [4.693, 2.46, 14.54], [2.241, 5.969, 12.494], [5.176, 6.732, 5.942], [1.083, 5.178, 8.528], [6.45, 5.825, 8.059], [5.37, 0.556, 8.089], [7.325, 1.991, 19.512], [3.858, 2.964, 17.846], [7.263, 4.33, 21.892], [5.514, 2.957, 19.864], [5.598, 9.615, 18.49], [6.891, 5.769, 17.897], [7.264, 8.111, 23.27], [0.268, 6.864, 21.689], [3.763, 4.336, 21.901], [5.514, 5.446, 22.175], [3.762, 8.114, 23.276], [7.488, 8.485, 18.323], [5.514, 0.202, 22.183], [0.263, 4.335, 21.901], [9.013, 1.565, 23.663], [9.135, 2.963, 19.3], [2.012, 1.57, 23.671], [3.763, 2.866, 23.294], [5.514, 1.567, 23.661], [0.402, 6.865, 19.571], [7.162, 6.881, 19.55], [1.966, 0.453, 20.087], [2.014, 9.262, 23.707], [2.013, 4.014, 23.714], [7.171, 0.549, 18.144], [0.557, 5.713, 17.999], [9.01, 4.01, 23.712], [0.266, 9.589, 21.891], [3.756, 1.617, 21.708], [5.528, 8.167, 19.962], [2.012, 6.82, 23.654], [4.022, 7.533, 14.855], [7.262, 1.612, 21.706], [1.193, 3.355, 16.884], [2.1, 5.64, 20.057], [5.505, 5.608, 20.03], [6.947, 3.076, 17.66], [2.118, 4.39, 18.246], [8.991, 0.452, 20.005], [3.751, 6.865, 21.69], [8.946, 9.962, 18.108], [0.265, 8.112, 23.276], [5.515, 9.258, 23.702], [2.013, 0.208, 22.188], [7.263, 9.585, 21.884], [3.604, 0.142, 18.138], [4.348, 8.1, 17.81], [3.762, 9.589, 21.891], [3.714, 9.074, 15.983], [0.263, 2.865, 23.295], [3.722, 1.681, 19.534], [9.014, 6.815, 23.643], [1.71, 9.616, 18.382], [9.013, 5.446, 22.175], [2.013, 5.452, 22.18], [3.848, 6.998, 19.5], [5.422, 0.459, 20.036], [5.516, 4.012, 23.713], [8.769, 10.356, 16.13], [5.61, 9.769, 16.36], [5.512, 6.818, 23.641], [0.265, 1.617, 21.708], [7.263, 2.863, 23.291], [2.152, 8.13, 19.646], [0.048, 9.499, 14.306], [9.012, 9.255, 23.701], [9.009, 6.091, 19.979], [5.476, 4.27, 18.359], [9.015, 0.202, 22.184], [10.293, 8.579, 18.699], [7.262, 6.859, 21.687], [0.233, 1.812, 19.641], [3.712, 0.623, 12.725], [4.902, 5.564, 12.932], [0.575, 4.218, 12.937], [0.264, 0.582, 18.033], [1.899, 8.558, 16.759], [7.316, 5.723, 14.616], [1.566, 2.395, 13.996], [3.815, 5.534, 17.989], [9.988, 5.631, 14.836], [6.263, 7.291, 16.086], [2.691, 2.178, 15.672], [2.726, 0.107, 15.244], [1.665, 0.175, 13.193], [1.93, 2.938, 19.642], [9.204, 4.448, 17.113], [1.331, 7.404, 14.521], [6.672, 1.32, 15.728]]}, "notes_on_the_results": {"known_limit": "Where our DFT code holds a lanthanide's 4f shell in the core, it uses pslibrary's PAW files with an added f projector. That projector was set by agreement with VASP, so a repeat in VASP isn't wholly independent. "}, "run_times": ["melt and quench of 2 cells with the learned potential PET-MAD, 64 runs (161 atoms): 2,515 to 6,656 s each on 4 vCPUs (AMD EPYC, Intel Xeon).", "r²SCAN relaxation in our DFT code, 128 runs (161 atoms): 128 to 1,848 s each on 16 vCPUs (AMD EPYC, Intel Xeon).", "HSE06 single point in our DFT code, 4 runs (161 atoms): 502 to 836 s each on 16 vCPUs (AMD EPYC, Intel Xeon)."]}